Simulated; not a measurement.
{"material": "amorphous SiO₂/largely crystalline HfO₂ with an oxide layer of 50% Ba and 50% Dy", "family": "dipole layers between amorphous silica and largely crystalline hafnia", "design": {"dopant": "Dy", "codopant": "Ba", "share": 50}, "added_cations_1e14_per_cm2": {"Ba": 3.63, "Dy": 3.63}, "method": "Learned potentials made this structure. NEP89 quenched the two films, and PET-MAD relaxed them, and then, with every mass set to 25 u, melted the middle of the stack at 5000 K, held it at 3200 K for 4.5 ps, cooled it to 1400 K in 9 ps and then to 100 K, and relaxed it. r²SCAN in our DFT code at 500 eV (PAW, Γ point, dipole correction) then relaxed it for up to 12 steps, towards 0.12 eV/Å. Atoms tagged 0 stayed where the potentials put them, and those tagged 2 moved as one body. The undoped stacks' and crystalline oxides' values were calculated beforehand in our DFT code, with the same PAW files. A threshold shift is the vacuum step of a blank, which is the same stack with a layer of HfO₂, less this stack's. The learned potential is poor for open 4f shells, so it melted Y in place of Dy, and only the DFT relaxation tells the two apart. There Dy is trivalent, with its 4f electrons held in the core, so their levels are left out of the gap.", "check_against_measurements": "This method missed its check: for six elements, differences between mean shifts were 0.32 V off, where 0.25 was allowed and predicting no change gives 0.44. That supports a large change's direction, and not its size. The other quantities are unchecked. No measured shift was compared for Ba. Measured with Dy alone, in other stacks: about −0.25 V from a 1 nm cap, of which an unknown share reached the interface (Van Elshocht et al., Journal of Vacuum Science and Technology B 27, 209, 2009).", "limits": "There is no silicon channel, gate metal or fixed charge, and the layer was put at the interface by hand. The potentials have no explicit long-range electrostatics. PET-MAD's energies favour large dipoles more than r²SCAN's do, so it probably exaggerates differences between layers. The slab's free faces can set its gap. The melt's height is fixed by an assumed volume for each oxide, which the added thickness mostly repeats.", "note": "This is one small glass. Its step scatters from glass to glass by 0.6 to 1.2 V, depending on the layer, so only the mean of many is a prediction. A state's shares are as our DFT code divides it among the atoms, and another division would give other shares.", "caution": "Some of these results are doubtful; see the notes after them.", "zero_of_the_shifts": "The blank only adds HfO₂ to HfO₂, which should shift nothing, yet its vacuum step lies 0.26 ± 0.05 V from that of the stack with no layer, for an unknown cause. So the zero of these shifts is unsure by about that much, and those from the blank were mostly more negative than the measured ones.", "threshold_shift_of_all_cells_V": {"mean": -0.98, "standard_error": 0.08, "cells": 128, "mean_from_the_stack_with_no_layer": -0.715}, "r2SCAN": {"vacuum_step_hafnia_less_silica_eV": 1.112, "slab_gap_eV": 2.568, "highest_filled_state_shares": {"Si": 0.0, "O": 0.94, "Hf": 0.04, "Dy": 0.0, "Ba": 0.02}, "lowest_empty_state_shares": {"Si": 0.22, "O": 0.62, "Hf": 0.0, "Dy": 0.16, "Ba": 0.01}, "threshold_shift_V": -2.353, "largest_force_left_eV_per_angstrom": 0.112, "dopants": {"Ba": {"effective_coordination_number": 5.66, "oxygen_bond_angstrom": 2.68, "share_of_its_oxygens_on_Si": 0.53, "share_of_its_oxygens_on_Hf": 0.58}, "Dy": {"effective_coordination_number": 5.04, "oxygen_bond_angstrom": 2.227, "share_of_its_oxygens_on_Si": 0.56, "share_of_its_oxygens_on_Hf": 0.5}}, "Si_O_Si_bridges": 42, "oxygens_on_one_Si": 12, "O_O_bonds": 0}, "structure_from_the_learned_potentials": {"cell_angstrom": [10.5, 10.5, 30.0], "elements": "Si Si O O O O Si Si O Si Si Si O O Si O O O O O Si Si Si O Si Si O O Si Si O Si O O O O O Si Si O O O O O O O O O O O Si O Si O O O Si O O O Si O O O O O O O O Si Si O O O O O Hf Hf Hf O O O Hf O O O O O Hf O Hf O Hf O O O O Hf O O Hf O Hf Hf Hf O O Hf Hf O Hf O O O O O Hf O O O O O Hf Hf Hf O Hf O Hf O O O O O O Hf O O O O O Hf O Hf O Dy O O Ba Dy Dy Ba Ba Dy O O O O Ba O O O", "tags": "111011101000100000101010100111110001000011100110010010100101111001100101112111111212122221212121122212221112112222121112212121122211112222221121111111111111111111", "positions_angstrom": [[10.471, 8.156, 14.178], [8.104, 1.143, 9.46], [1.825, 5.627, 9.775], [2.651, 1.291, 7.48], [10.456, 9.723, 13.598], [5.767, 9.76, 12.129], [8.296, 6.453, 15.305], [8.625, 1.405, 6.371], [5.937, 7.058, 12.519], [2.862, 2.906, 7.411], [1.826, 6.92, 8.764], [10.411, 3.842, 6.321], [2.984, 10.147, 11.39], [6.499, 3.457, 7.644], [7.624, 4.631, 7.688], [4.256, 3.054, 6.49], [7.015, 5.874, 6.864], [8.949, 10.359, 5.948], [4.394, 8.063, 10.669], [7.37, 8.236, 5.823], [0.002, 0.841, 13.93], [3.783, 0.12, 7.518], [2.306, 4.131, 10.167], [3.461, 9.398, 6.487], [5.823, 8.275, 11.471], [7.291, 8.768, 9.029], [8.755, 1.414, 8.014], [5.227, 4.668, 13.423], [10.3, 2.34, 11.141], [7.807, 3.926, 10.53], [9.255, 1.3, 14.831], [3.854, 3.853, 12.959], [2.096, 7.242, 5.618], [6.136, 8.044, 8.139], [7.091, 1.838, 5.885], [4.347, 2.283, 12.858], [9.135, 4.276, 7.234], [0.604, 6.722, 6.105], [6.324, 7.329, 6.675], [3.176, 3.6, 8.869], [0.422, 2.029, 17.131], [0.186, 1.722, 12.564], [7.181, 2.382, 10.122], [7.843, 4.937, 9.252], [9.776, 2.42, 5.739], [7.145, 8.113, 10.493], [1.832, 8.251, 9.717], [1.421, 3.504, 6.904], [3.222, 7.095, 7.94], [8.908, 7.889, 14.731], [3.409, 7.758, 6.462], [8.639, 8.682, 8.07], [6.453, 5.565, 12.897], [4.869, 7.239, 5.954], [0.958, 8.15, 15.483], [10.0, 7.893, 5.84], [8.78, 8.806, 6.421], [9.254, 3.592, 11.157], [7.026, 10.352, 9.277], [6.934, 4.704, 11.606], [1.469, 2.322, 15.874], [9.555, 5.531, 15.753], [1.133, 2.998, 10.434], [5.224, 0.85, 7.294], [3.758, 9.966, 8.979], [7.585, 5.666, 14.022], [2.861, 4.385, 14.07], [0.204, 5.249, 5.484], [0.657, 6.54, 7.722], [3.162, 9.054, 10.223], [5.748, 2.313, 6.772], [9.449, 1.119, 10.389], [0.686, 3.55, 15.184], [5.86, 2.527, 20.763], [7.888, 2.494, 24.51], [8.703, 0.766, 18.739], [4.92, 7.812, 20.336], [4.912, 4.432, 20.352], [2.336, 9.526, 19.391], [8.948, 7.986, 18.661], [3.277, 3.831, 19.333], [2.638, 5.999, 24.504], [10.143, 7.74, 20.332], [10.33, 2.497, 24.453], [0.909, 0.415, 18.891], [7.89, 5.993, 24.505], [2.632, 9.498, 24.508], [10.284, 7.75, 22.496], [9.035, 7.746, 24.083], [8.963, 9.51, 20.633], [6.448, 9.494, 22.983], [4.645, 9.937, 15.838], [9.036, 0.743, 24.085], [9.006, 5.996, 20.425], [7.561, 4.241, 22.693], [6.098, 4.276, 18.775], [6.25, 9.506, 20.811], [3.782, 0.746, 24.083], [5.034, 0.744, 22.498], [7.563, 0.742, 22.697], [5.313, 8.455, 16.911], [5.035, 7.744, 22.496], [3.782, 7.747, 24.08], [3.784, 4.246, 24.085], [9.994, 0.761, 20.384], [1.239, 7.763, 18.951], [8.786, 2.507, 20.562], [1.199, 5.999, 22.977], [7.54, 9.537, 19.06], [2.394, 5.701, 17.012], [6.448, 5.993, 22.982], [7.562, 7.746, 22.695], [5.034, 4.245, 22.5], [10.286, 0.746, 22.497], [0.972, 9.444, 20.925], [10.331, 5.998, 24.45], [2.085, 5.798, 18.94], [4.553, 7.188, 15.664], [7.184, 9.483, 17.007], [2.312, 7.75, 22.689], [2.313, 0.749, 22.692], [3.903, 8.56, 18.457], [6.447, 2.492, 22.983], [7.349, 2.488, 18.925], [1.196, 9.499, 22.978], [0.924, 2.436, 20.704], [4.927, 0.643, 20.417], [10.326, 9.499, 24.452], [1.199, 2.498, 22.98], [2.637, 2.498, 24.509], [3.747, 6.203, 20.043], [3.702, 9.428, 20.858], [6.156, 6.052, 20.85], [6.172, 0.724, 18.889], [5.073, 9.494, 24.45], [9.035, 4.243, 24.08], [5.079, 2.494, 24.457], [5.081, 5.998, 24.456], [7.884, 9.495, 24.516], [2.313, 4.248, 22.693], [0.975, 5.919, 20.819], [9.99, 4.211, 20.33], [10.285, 4.244, 22.495], [1.907, 2.388, 18.718], [3.317, 0.98, 19.303], [7.627, 6.066, 18.728], [7.309, 2.587, 16.894], [3.334, 4.177, 11.416], [3.208, 8.878, 14.198], [1.29, 5.672, 15.095], [9.298, 3.394, 16.441], [4.705, 4.7, 16.297], [6.594, 0.815, 15.262], [4.705, 0.933, 11.302], [1.405, 1.027, 14.826], [0.796, 4.219, 18.761], [6.26, 7.819, 18.831], [0.595, 6.986, 13.299], [9.988, 9.817, 16.838], [8.752, 4.066, 18.55], [2.812, 2.541, 16.738], [7.225, 6.503, 16.507]]}, "structure_after_r2SCAN": {"cell_angstrom": [10.5, 10.5, 30.0], "elements": "Si Si O O O O Si Si O Si Si Si O O Si O O O O O Si Si Si O Si Si O O Si Si O Si O O O O O Si Si O O O O O O O O O O O Si O Si O O O Si O O O Si O O O O O O O O Si Si O O O O O Hf Hf Hf O O O Hf O O O O O Hf O Hf O Hf O O O O Hf O O Hf O Hf Hf Hf O O Hf Hf O Hf O O O O O Hf O O O O O Hf Hf Hf O Hf O Hf O O O O O O Hf O O O O O Hf O Hf O Dy O O Ba Dy Dy Ba Ba Dy O O O O Ba O O O", "tags": "111011101000100000101010100111110001000011100110010010100101111001100101112111111212122221212121122212221112112222121112212121122211112222221121111111111111111111", "positions_angstrom": [[10.196, 8.022, 14.014], [8.074, 1.146, 9.452], [1.831, 5.624, 9.763], [2.651, 1.291, 7.48], [10.244, 9.576, 13.377], [5.712, 9.737, 12.094], [8.068, 6.358, 15.241], [8.625, 1.405, 6.371], [5.884, 7.007, 12.469], [2.862, 2.906, 7.411], [1.826, 6.92, 8.764], [10.411, 3.842, 6.321], [2.929, 10.126, 11.369], [6.499, 3.457, 7.644], [7.624, 4.631, 7.688], [4.256, 3.054, 6.49], [7.015, 5.874, 6.864], [8.949, 10.359, 5.948], [4.363, 8.037, 10.631], [7.37, 8.236, 5.823], [-0.231, 0.682, 13.783], [3.783, 0.12, 7.518], [2.252, 4.104, 10.143], [3.461, 9.398, 6.487], [5.788, 8.247, 11.457], [7.291, 8.768, 9.029], [8.755, 1.414, 8.014], [5.039, 4.659, 13.367], [10.242, 2.326, 11.122], [7.747, 3.911, 10.525], [8.958, 1.113, 14.577], [3.711, 3.78, 12.952], [2.096, 7.242, 5.618], [6.136, 8.044, 8.139], [7.091, 1.838, 5.885], [4.253, 2.224, 12.907], [9.135, 4.276, 7.234], [0.604, 6.722, 6.105], [6.324, 7.329, 6.675], [3.176, 3.6, 8.869], [0.064, 1.915, 16.976], [0.158, 1.635, 12.491], [7.145, 2.383, 10.065], [7.843, 4.937, 9.252], [9.776, 2.42, 5.739], [7.121, 8.107, 10.482], [1.806, 8.265, 9.682], [1.421, 3.504, 6.904], [3.222, 7.095, 7.94], [8.637, 7.786, 14.598], [3.409, 7.758, 6.462], [8.639, 8.682, 8.07], [6.309, 5.489, 12.852], [4.869, 7.239, 5.954], [0.681, 8.034, 15.313], [10.0, 7.893, 5.84], [8.78, 8.806, 6.421], [9.177, 3.564, 11.182], [7.026, 10.352, 9.277], [6.777, 4.625, 11.551], [1.132, 2.2, 15.746], [9.345, 5.486, 15.726], [1.038, 3.009, 10.357], [5.224, 0.85, 7.294], [3.758, 9.966, 8.979], [7.455, 5.499, 13.952], [2.649, 4.274, 14.0], [0.204, 5.249, 5.484], [0.657, 6.54, 7.722], [3.145, 9.044, 10.207], [5.748, 2.313, 6.772], [9.412, 1.107, 10.361], [0.372, 3.42, 15.016], [5.502, 2.408, 20.592], [7.51, 2.374, 24.347], [8.346, 0.645, 18.585], [4.548, 7.704, 20.179], [4.539, 4.317, 20.198], [1.973, 9.418, 19.242], [8.583, 7.867, 18.522], [2.89, 3.73, 19.19], [2.26, 5.878, 24.34], [9.784, 7.625, 20.178], [9.952, 2.376, 24.289], [0.545, 0.293, 18.721], [7.512, 5.872, 24.342], [2.253, 9.377, 24.344], [9.905, 7.629, 22.333], [8.656, 7.626, 23.919], [8.584, 9.395, 20.483], [6.069, 9.373, 22.819], [4.324, 9.875, 15.704], [8.657, 0.623, 23.921], [8.648, 5.886, 20.299], [7.183, 4.12, 22.53], [5.722, 4.154, 18.62], [5.878, 9.392, 20.642], [3.404, 0.625, 23.92], [4.656, 0.624, 22.335], [7.185, 0.621, 22.533], [4.983, 8.381, 16.762], [4.656, 7.623, 22.332], [3.404, 7.626, 23.916], [3.406, 4.126, 23.921], [9.635, 0.633, 20.228], [0.882, 7.645, 18.804], [8.42, 2.381, 20.415], [0.82, 5.878, 22.813], [7.183, 9.423, 18.921], [2.069, 5.6, 16.861], [6.07, 5.872, 22.818], [7.184, 7.625, 22.531], [4.656, 4.124, 22.336], [9.907, 0.625, 22.334], [0.592, 9.339, 20.757], [9.952, 5.878, 24.286], [1.713, 5.678, 18.786], [4.256, 7.115, 15.498], [6.865, 9.362, 16.841], [1.934, 7.629, 22.525], [1.935, 0.628, 22.528], [3.545, 8.49, 18.283], [6.069, 2.371, 22.82], [6.994, 2.369, 18.798], [0.817, 9.378, 22.814], [0.555, 2.326, 20.53], [4.566, 0.526, 20.259], [9.948, 9.378, 24.289], [0.82, 2.377, 22.816], [2.258, 2.377, 24.345], [3.398, 6.092, 19.836], [3.328, 9.305, 20.706], [5.789, 5.938, 20.669], [5.804, 0.612, 18.716], [4.694, 9.373, 24.287], [8.657, 4.122, 23.917], [4.7, 2.373, 24.293], [4.702, 5.877, 24.292], [7.505, 9.374, 24.352], [1.934, 4.127, 22.53], [0.616, 5.783, 20.646], [9.633, 4.099, 20.185], [9.906, 4.123, 22.331], [1.55, 2.274, 18.582], [2.942, 0.88, 19.187], [7.242, 5.956, 18.645], [7.034, 2.499, 16.757], [3.264, 4.065, 11.385], [2.884, 8.827, 14.102], [1.014, 5.537, 14.958], [9.009, 3.366, 16.408], [4.394, 4.603, 16.247], [6.333, 0.726, 15.161], [4.629, 0.912, 11.349], [1.113, 0.854, 14.761], [0.407, 4.102, 18.561], [5.888, 7.721, 18.664], [0.272, 6.82, 13.146], [9.644, 9.679, 16.701], [8.376, 3.973, 18.454], [2.47, 2.43, 16.609], [6.95, 6.379, 16.388]]}, "notes_on_the_results": {"known_limit": "Where our DFT code holds a lanthanide's 4f shell in the core, it uses pslibrary's PAW files with an added f projector. That projector was set by agreement with VASP, so a repeat in VASP isn't wholly independent. "}, "run_times": ["melt and quench of 2 cells with the learned potential PET-MAD, 64 runs (162 atoms): 2,044 to 5,319 s each on 4 vCPUs (AMD EPYC, Intel Xeon).", "r²SCAN relaxation in our DFT code, 128 runs (162 atoms): 120 to 1,355 s each on 16 vCPUs (AMD EPYC, Intel Xeon).", "HSE06 single point in our DFT code, 4 runs (162 atoms): 487 to 841 s each on 16 vCPUs (AMD EPYC)."]}